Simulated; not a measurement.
{"formula": "WO3", "space_group": "P-1", "property": "point defect", "of": {"defect": "N on O's site", "site": ["O", "2i", 0.2154, 0.0342, 1.0052]}, "method": {"name": "r²SCAN supercell at one k-point, searched from several starting structures in PBEsol, corrected for its size, and set against HSE06's band edges", "program": "VASP 6.6.1, with our DFT code for the band edges and the permittivity, and pydefect 0.10.1 for the correction", "known_error": "Twenty-four acceptors' levels were 0.26 eV from measured ones on average, and mostly too deep; formation energies were 0.5 eV off for Schottky and Frenkel pairs, nearly all in halides, and a like calculation of neutral oxygen vacancies was 0.8 eV off."}, "notes": ["N₂ and O₂ are taken as no richer than at 1000 K and 1 bar, and all else is at 0 K.", "Each charge's spin was chosen in PBEsol, at a k-point that splits degenerate levels, so a higher one may be the true one. Only the nearest neighbours are listed, so longer bonds may be left out. In such a compound of W, HSE06's gap may be too wide as well as too narrow, and the levels' depths err with it. The edges' error also passes into the formation energies of charged states, and of those with a shallow or localised carrier.", "The remaining notes are on the crystal's structure and ground state.", "The gap in r²SCAN is typically 20 to 30% too narrow, by our tests."], "structure": {"cell": {"a": 7.361, "b": 7.525, "c": 7.734, "alpha": 89.02, "beta": 89.31, "gamma": 89.33}, "sites": [["W", "2i", 0.2429, 0.022, 0.284], ["W", "2i", 0.2488, 0.5244, 0.2167], ["W", "2i", 0.2514, 0.5292, 0.7192], ["W", "2i", 0.257, 0.0267, 0.7815], ["O", "2i", -0.0001, 0.9667, 0.2828], ["O", "2i", 0.0019, 0.4663, 0.7805], ["O", "2i", 0.2178, 0.5351, 0.4947], ["O", "2i", 0.2154, 0.0342, 1.0052], ["O", "2i", 0.2169, 0.2586, 0.276], ["O", "2i", 0.214, 0.7588, 0.7693], ["O", "2i", 0.2855, 0.7589, 0.2246], ["O", "2i", 0.2835, 0.2585, 0.731], ["O", "2i", 0.2823, 0.488, 0.9947], ["O", "2i", 0.2843, 0.9871, 0.5054], ["O", "2i", 0.4979, 0.4655, 0.282], ["O", "2i", 0.4996, 0.0331, 0.2153]], "relaxed_in": "r²SCAN", "starting_structure": "a measured one from the Crystallography Open Database"}, "values": {"host_band_gap_eV": 2.97, "stable_charges": [1, -1], "transition_levels": [{"charges": "+1/-1", "above_valence_band_eV": 1.58, "below_conduction_band_eV": 1.39}], "formation_energy_with_fermi_level_at_valence_band_top_eV": {"+1": 1.82, "0": 3.57, "-1": 4.99}, "formation_energy_with_fermi_level_in_mid_gap_eV": 3.31, "growth_for_these_energies": {"favours_the_defect": "most", "chemical_potentials_from_elements_at_0_K_eV": {"N": -1.03, "O": -2.3}, "in_equilibrium_with": ["N₂ gas at 1000 K and 1 bar", "solid W₉O₂₆ (structure by analogy)"]}, "unpaired_electrons": {"+1": 2, "-1": 0}, "capture_of_a_carrier": {"charge_before": 0, "captures": "electron", "zero_phonon_line_eV": 1.55, "relaxation_energy_eV": 0.97, "mean_phonon_energy_meV": 74, "huang_rhys_factor": 13.1, "classical_barrier_to_nonradiative_capture_eV": 0.08, "emission_peak_if_radiative_eV": null, "emission_width_at_300_K_eV": null}}, "ground_state": {"method": "r²SCAN", "program": "our DFT code", "energy_above_hull_meV_per_atom": 0, "magnetic_order": "none"}, "notes_on_the_results": {"notes": ["Charges from +1 to −1 were calculated, in a supercell of 64 atoms whose images lie 10.5 Å apart. There, at one mean-value k-point, away from Γ, VASP relaxed ten defect structures with PBEsol, and then, with r²SCAN, the best at each charge that the defect held. A relaxation stops, often at its first step in the second functional, once it is predicted to gain under 4 meV more in the first or 8 meV in the second, and that gain is counted. One that runs out of steps may have up to 50 meV left. The size correction (after Kumagai and Oba) uses a static permittivity of 11 to 79 by axis. Of three sites it is on the one that is lowest at a charge of −1, by 0.08 and 0.10 eV in PBEsol. Its other charges were started only there, and on another site its levels may differ. Of the twelve sites that O has, only three were calculated.", "Aligned by the mean electrostatic potential, HSE06's valence-band top lies 0.68 eV below r²SCAN's, and its conduction-band bottom 0.29 eV above r²SCAN's, whose gap is 2.00 eV with the supercell's settings. These values leave out spin–orbit coupling, which narrows the ground state's gap by 0.05 eV. Unless it is said below, a deep level stays put while those edges move, so its depth changes by that edge's shift.", "The level (+1/−1) takes more than one electron at once (negative U), and there the charge 0 lies 0.16 eV higher.", "At a charge of −1, it has 2 W at 1.73 to 2.10 Å, where O had 2 W at 1.76 to 2.17 Å. At a charge of +1, with two unpaired electrons and 65% of the atoms' spin on one N, it has 2 W at 2.04 to 2.21 Å, where O had 2 W at 1.76 to 2.17 Å.", "At a charge of 0 the defect can capture an electron from the conduction-band bottom, which frees 1.55 eV. The atoms then move, by 2.3 amu^½ Å in mass-weighted distance, and give 0.97 eV to phonons, so the emission peaks at 0.57 eV. Of that relaxation, 0.33 eV is the correction for the cell's size, mostly for the ions' polarisation beyond it. The motion and its forces are only those within the cell. By the forces that set off that motion, the phonons' mean energy is 74 meV, and so the Huang–Rhys factor is 13. That makes the band 0.63 eV wide at half its height in the cold, and 0.67 eV at 300 K. The two states' parabolas cross 0.08 eV up, which is the classical barrier to capture without light. Any error in HSE06's gap passes into these energies. This capture is at the level (0/−1), 1.42 eV above the valence-band top and 1.55 eV below the conduction-band bottom. That isn't among the levels above, since the state at a charge of 0 misses being stable by 0.16 eV where it comes nearest. In that state, with one unpaired electron and 50% of the atoms' spin on one N, it has 2 W at 1.83 to 2.14 Å, where O had 2 W at 1.76 to 2.17 Å. Stiff modes rule the phonons' mean energy, so the Huang–Rhys factor is a lower bound. By these energies so much of what the capture frees goes to phonons that it would hardly give light, so its peak and width are only for information. In our tests in GaN, this method's emission peaks were 0.15 to 0.9 eV too low."]}, "run_times": {"this_property": ["Our DFT code, r²SCAN single point (32 atoms, 3×3×3 k-mesh): 17 s on 4 vCPUs (Intel Xeon 6975P-C).", "Our DFT code, HSE06 single point (32 atoms, 3×3×3 k-mesh): 2.1 min on 32 vCPUs (AMD EPYC).", "Our DFT code, r²SCAN single point with band energies (32 atoms, 48 k-points, bands at 4 k-points): 31 s on 16 vCPUs (Intel Xeon).", "Our DFT code, r²SCAN DFPT Γ-point phonons, permittivity and Born charges with their ground state (32 atoms, 36 k-points, further k-points of its own for the field's response): 4.0 min on 16 vCPUs (AMD EPYC).", "pydefect, finite-size charge corrections, 11 runs: 2 to 3 s each on 4 vCPUs, summing to 25 s.", "Its runs, timed or not, include those on the perfect crystal, and any on an element, but not those behind its hull of competing phases."]}}